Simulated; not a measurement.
{"formula": "MnAsS4", "space_group": "C2/m", "property": "one free layer's structure and bands, and the energy to peel it off the crystal", "method": {"name": "r²SCAN+rVV10", "program": "dft", "known_error": "Layers with moments or a Hubbard U are all but untested against measurement, and in our tests of r²SCAN+rVV10 on others its exfoliation energies lay within the wide scatter of measurements for three crystals and 35% under the one measurement for a fourth, and of gapless layers only graphene has been compared, whose work function it put 0.3 eV too low."}, "notes": ["The layer's values leave out spin–orbit coupling.", "The free layer keeps the order of spins that it has within the crystal, and no other was tried.", "r²SCAN can give a metal moments that the real one lacks, so the layer's may be false, and so may the bands that it has with them.", "The shortest contact between the crystal's layers is S–S.", "The layer was relaxed with about 14 Å of vacuum between its images, keeping its symmetry, and wasn't tested for distortions or unstable vibrations. Its cell is converged to about 0.3% by its stress, with any steps made between relaxations in fixed cells.", "The space group and the ground state are the bulk crystal's, as are the sizes of the errors in the later notes, though their warnings about the method hold for the layer too.", "The remaining notes are on the crystal's structure and ground state.", "Without a U, r²SCAN+rVV10 can turn an insulating sulfide or selenide with moments into a metal, as r²SCAN did GaV₄S₈ in our tests, though most such metals had no gap in HSE06 either.", "r²SCAN+rVV10 can give a metal moments that are too large, or that the real one lacks, and can choose the wrong order."], "caution": "The crystal's structure or ground state is in some doubt; see the notes after the results.", "structure": {"free_layer": {"layer_group_in_its_standard_setting": "p2/m11", "cell": {"a": 3.384, "b": 5.929, "gamma": 90.0}, "columns": ["element", "x", "y", "height_Å", "moment_within_its_sphere_μB"], "atoms": [["Mn", 0.0, 0.0, 0.0, 2.68], ["As", 0.5, 0.5, 0.0, -0.04], ["S", 0.0, 0.685, -1.363, -0.1], ["S", 0.5, 0.159, -1.308, -0.1], ["S", 0.5, 0.841, 1.308, -0.1], ["S", 0.0, 0.315, 1.363, -0.1]], "relaxed_in": "r²SCAN+rVV10"}, "bulk_crystal": {"cell": {"a": 11.625, "b": 3.39, "c": 5.941, "beta": 99.62}, "sites": [["Mn", "2a", 0, 0, 0], ["As", "2d", 0, 0.5, 0.5], ["S", "4i", 0.1188, 0, 0.3536], ["S", "4i", 0.386, 0, 0.1213]], "relaxed_in": "r²SCAN+rVV10", "starting_structure": "a calculated one from the Alexandria database"}}, "values": {"exfoliation_energy_meV_per_Å2": 19.1, "exfoliation_energy_meV_per_atom": 64, "layer_band_gap_eV": 0.0, "layer_states_at_fermi_level_per_eV_per_atom": 0.15, "layer_work_function_eV": 5.7, "layer_magnetic_order": "ferromagnetic", "layer_net_moment_μB_per_formula_unit": 2.25, "layer_thickness_between_outermost_nuclei_Å": 2.73, "layer_strain_when_freed_percent": -0.2, "layer_spacing_in_the_crystal_Å": 5.73, "shortest_contact_between_layers_Å": 3.6}, "ground_state": {"method": "r²SCAN+rVV10", "program": "dft", "energy_above_hull_meV_per_atom": 52, "magnetic_order": "ferromagnetic", "kind_of_order_is_decided_in_this_method": false}, "notes_on_the_results": {"notes": ["The remaining notes are on the crystal's structure and ground state.", "The magnetic order is undecided, since the lowest states are too close to rank with confidence."]}, "run_times": {"this_property": ["r²SCAN+rVV10 single point, 9 runs (6 atoms, spin-polarised): from 15 s (160 k-points, cell with vacuum) to 79 s (1,920 k-points) on 16 vCPUs (AMD EPYC), summing to 6.2 min.", "r²SCAN+rVV10 relaxation in a fixed cell, 4 runs (6 atoms, 160 k-points, spin-polarised, cell with vacuum): from 16 s (3 steps) to 20 s (4 steps) on 16 vCPUs (AMD EPYC), summing to 70 s.", "r²SCAN+rVV10 single point with band energies (6 atoms, 160 k-points, bands at 211 k-points, spin-polarised, cell with vacuum): 25 s on 16 vCPUs (AMD EPYC).", "Together these used 2.1 vCPU-hours."]}}